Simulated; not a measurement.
{"formula": "Rb2Au2ZrSe4", "space_group": "C222", "property": "relaxed structure and formation energy", "method": {"name": "r²SCAN+rVV10", "program": "dft"}, "notes": ["A learned potential took the relaxation's first steps, and DFT finished it. No distortion of lower symmetry was looked for, except any that an order of spins or orbitals brings, so the crystal may be unstable against one.", "The values with spin–orbit coupling rest on a further run, with no atom moved. All the others leave it out.", "The hull is built from a list of measured and predicted phases of these elements, in the same method. Most of those were relaxed by a learned potential and then loosely by DFT, which in a few left the potential's cell as it was.", "In our tests the cohesive energies of 22 transition metals missed by 0.4 eV per atom on average, and a compound carries its elements' errors in proportion.", "A label such as Au1 counts that element's sites, in the structure's order.", "The formation energy is relative to bcc Rb, fcc Au, ω-Zr (lower in r²SCAN+rVV10 than its usual form) and trigonal Se.", "Our list of phases has no other structure of this formula, so none was compared.", "The gap in r²SCAN+rVV10 is typically 20 to 30% too narrow, by our tests."], "structure": {"cell": {"a": 6.111, "b": 13.779, "c": 6.105}, "sites": [["Rb", "4k", 0.25, 0.25, 0.2643], ["Au", "2a", 0, 0, 0], ["Au", "2c", 0.5, 0, 0.5], ["Zr", "2b", 0, 0.5, 0], ["Se", "8l", 0.2394, 0.3895, 0.7617]], "relaxed_in": "r²SCAN+rVV10", "before_relaxation": {"source": "a calculated one from the Open Quantum Materials Database", "space_group": "C222", "cell": {"a": 6.211, "b": 13.976, "c": 6.2}, "sites": [["Rb", "4k", 0.25, 0.25, 0.2597], ["Au", "2a", 0, 0, 0], ["Au", "2c", 0.5, 0, 0.5], ["Zr", "2b", 0, 0.5, 0], ["Se", "8l", 0.2365, 0.39, 0.764]]}}, "values": {"formation_energy_eV_per_atom": -1.042, "energy_above_hull_meV_per_atom": 46, "cohesive_energy_eV_per_atom": 3.94, "band_gap_eV": 1.26, "gap_is_direct": false, "least_direct_gap_eV": 1.34, "density_g_per_cm3": 6.28, "volume_Å3_per_atom": 28.56, "magnetic_order": "none", "formation_energy_with_spin_orbit_eV_per_atom": -1.038, "band_gap_with_spin_orbit_eV": 1.24, "least_direct_gap_with_spin_orbit_eV": 1.28, "dimensions_of_bonding": 3, "is_polar": false, "nearest_neighbours_Å": {"Zr–Se": 2.56, "Au–Se": 2.64, "Rb–Se": 3.56}, "neighbours": {"Rb": "8 Se at 3.56 to 3.67 Å [RbSe₈ cube]", "Au1": "4 Se at 2.64 Å and 2 Zr at 3.06 Å [AuSe₄ tetrahedron, angles 106 to 113°]", "Au2": "4 Se at 2.65 Å and 2 Zr at 3.05 Å [AuSe₄ tetrahedron, angles 106 to 113°]", "Zr": "4 Se at 2.56 Å and 4 Au (2 at 3.05 and 2 at 3.06 Å) [ZrSe₄ tetrahedron]", "Se": "1 Zr at 2.56 Å, 2 Au at 2.64 and 2.65 Å and 4 Rb at 3.56 to 3.67 Å"}, "lowest_mixture_of_other_formulas": [{"formula": "Rb2ZrSe4", "space_group": "Pbca", "share_of_atoms": 0.778, "formation_energy_eV_per_atom": -1.399, "structure_is_by_analogy": true}, {"formula": "Au", "share_of_atoms": 0.222}], "energy_above_that_mixture_meV_per_atom": 46}, "notes_on_the_results": {"notes": ["Through its 4 Se, each Au shares edges with 2 Zr, and corners with 4 Au (Au–Se–Au 109°). Through its 4 Se, Zr shares edges with 4 Au. That count leaves out Rb.", "No moments survive from a start with parallel spins.", "The band gap is indirect, from the zone-boundary point k = (0.5, 0.5, 0.5) to Γ. The least direct gap lies at Γ. Here k is in the reciprocal axes of the conventional cell."], "on_the_method": {"known_error": "On compounds with a large volume per atom in our tests, it missed measured formation enthalpies by 0.06 eV per atom and volumes by 1.7% on average. Its competing phases and elements may have used any of our builds. Put on one zero, their energies agreed within 0.13 meV per atom in nine of ten, but about one magnetic run in fifty ended in another state."}}, "run_times": {"relaxation_and_ground_state": ["The learned potential PET-MAD, first guess at the structure, which DFT may not use (9 atoms): 12 s on 4 vCPUs (AMD EPYC).", "r²SCAN+rVV10 single point, 3 runs (9 atoms): from 19 s (36 k-points) to 45 s (144 k-points) on 4 vCPUs (Intel Xeon), summing to 88 s.", "r²SCAN+rVV10 relaxation (9 atoms, 36 k-points, 5 steps): 27 s on 4 vCPUs (Intel Xeon).", "r²SCAN+rVV10 single point with band energies (9 atoms, 36 k-points, bands at 63 k-points): 9 s on 16 vCPUs (Intel Xeon).", "r²SCAN+rVV10 single point with band energies (9 atoms, 36 k-points, bands at 20 k-points): 23 s on 4 vCPUs (Intel Xeon).", "r²SCAN+rVV10+SOC single point with band energies (9 atoms, 36 k-points, bands at 11 k-points): 17 s on 16 vCPUs (Intel Xeon).", "Together these used 17 vCPU-minutes."]}}